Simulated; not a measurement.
{"formula": "Nb2Ru3Zn2", "space_group": "C2/m", "property": "relaxed structure and formation energy", "method": {"name": "r²SCAN", "program": "dft", "known_error": "On alloys and other crystals with few anions or none in our tests, it missed measured formation enthalpies by 0.05 eV per atom and volumes by 1.5% on average. Its competing phases and elements may have used any of our builds. Put on one zero, their energies agreed within 0.13 meV per atom in nine of ten, but about one magnetic run in fifty ended in another state."}, "notes": ["A learned potential took the relaxation's first steps, and DFT finished it. No distortion of lower symmetry was looked for, except any that an order of spins or orbitals brings, so the crystal may be unstable against one.", "The hull is built from a list of measured and predicted phases of these elements, in the same method. Most of those were relaxed by a learned potential and then loosely by DFT, which in a few left the potential's cell as it was.", "In our tests the cohesive energies of 22 transition metals missed by 0.4 eV per atom on average, and a compound carries its elements' errors in proportion.", "The states at the Fermi level are averaged over about 0.1 eV.", "A label such as Ru1 counts that element's sites, in the structure's order.", "The formation energy is relative to bcc Nb, hcp Ru and hcp Zn.", "Our list of phases has no other structure of this formula, so none was compared."], "values": {"formation_energy_eV_per_atom": -0.239, "energy_above_hull_meV_per_atom": 80, "cohesive_energy_eV_per_atom": 5.2, "band_gap_eV": 0.0, "states_at_fermi_level_per_eV_per_atom": 0.49, "unenhanced_sommerfeld_coefficient_mJ_per_K2_per_mol_of_atoms": 1.14, "density_g_per_cm3": 9.69, "volume_Å3_per_atom": 15.17, "magnetic_order": "none", "dimensions_of_bonding": 3, "is_polar": false, "nearest_neighbours_Å": {"Zn–Zn": 2.53, "Ru–Zn": 2.58, "Nb–Ru": 2.61}, "neighbours": {"Nb": "7 Ru (3 at 2.61, 1 at 2.65 and 3 at 2.74 Å), 4 Zn (1 at 2.86, 1 at 2.96 and 2 at 2.98 Å) and 3 Nb (2 at 3.26 and 1 at 3.27 Å)", "Ru1": "2 Zn at 2.58 Å, 6 Nb at 2.74 Å and 6 Ru at 3.01 Å", "Ru2": "4 Nb (3 at 2.61 and 1 at 2.65 Å), 4 Zn (3 at 2.71 and 1 at 2.73 Å) and 4 Ru (3 at 3.01 and 1 at 3.21 Å)", "Zn": "2 Zn at 2.53 Å, 5 Ru (1 at 2.58, 3 at 2.71 and 1 at 2.73 Å) and 4 Nb (1 at 2.86, 1 at 2.96 and 2 at 2.98 Å)"}, "lowest_mixture_of_other_formulas": [{"formula": "NbRu2Zn", "space_group": "Fm-3m", "share_of_atoms": 0.571, "formation_energy_eV_per_atom": -0.327, "structure_is_from": "the Materials Project"}, {"formula": "Nb2Ru3Zn", "space_group": "Cmmm", "share_of_atoms": 0.286, "formation_energy_eV_per_atom": -0.348, "structure_is_from": "Alexandria"}, {"formula": "NbZn2", "space_group": "P6_3/mmc", "share_of_atoms": 0.143, "formation_energy_eV_per_atom": -0.232, "structure_is_from": "the Materials Project"}], "energy_above_that_mixture_meV_per_atom": 80}, "structure": {"cell": {"a": 7.621, "b": 4.4, "c": 7.196, "beta": 118.38}, "sites": [["Nb", "4i", 0.2599, 0, 0.8379], ["Ru", "2a", 0, 0, 0], ["Ru", "4i", 0.4483, 0, 0.2563], ["Zn", "4i", 0.1806, 0, 0.4069]], "relaxed_in": "r²SCAN", "before_relaxation": {"source": "a calculated one from the Alexandria database", "space_group": "C2/m", "cell": {"a": 7.67, "b": 4.458, "c": 7.252, "beta": 118.24}, "sites": [["Nb", "4i", 0.2607, 0, 0.8389], ["Ru", "2a", 0, 0, 0], ["Ru", "4i", 0.4474, 0, 0.2564], ["Zn", "4i", 0.1787, 0, 0.4071]]}}, "notes_on_the_results": {"notes": ["No lower state came from starting with parallel or opposed spins."]}, "run_times": {"relaxation_and_ground_state": ["The learned potential PET-MAD, first guess at the structure, which DFT may not use (7 atoms): 14 s on 4 vCPUs (AMD EPYC).", "r²SCAN single point, 10 runs (7 atoms): from 11 s (288 k-points, light settings) to 35 s (320 k-points, spin-polarised, light settings) on 4 vCPUs (Intel Xeon), summing to 3.3 min.", "r²SCAN single point, 5 runs: from 5 s (7 atoms, 847 k-points) to 19 s (14 atoms, 144 k-points, spin-polarised, light settings) on 16 vCPUs, summing to 55 s.", "r²SCAN relaxation, 2 runs (7 atoms): 8 s (405 k-points, 7 steps) and 27 s (847 k-points, 5 steps) on 16 vCPUs (Intel Xeon).", "r²SCAN single point with band energies (7 atoms, 405 k-points, bands at 578 k-points): 18 s on 16 vCPUs (Intel Xeon).", "Together these used 43 vCPU-minutes."]}}